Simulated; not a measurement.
{"material": "amorphous Hf₀.₉Lu₀.₁O₁.₉₅ on monolayer MoTe₂", "family": "amorphous insulators on monolayer channels", "design": {"channel": "MoTe2", "host": "Hf", "guest": "Lu", "share": 0.1, "nitrogen": 0}, "what": "one periodic stack of amorphous Hf₀.₉Lu₀.₁O₁.₉₅ and monolayer MoTe₂, with two interfaces", "formula": "Hf41Lu4Mo12H8O92Te24", "method": "A stack is periodic, with one perfect trigonal prismatic sheet of 12 formula units between the two faces of a film of the insulator. The film was melted and quenched alone by the learned potential PET-MAD, with every mass set to 25 u, and four hydrogens on each face, which extra anions balance (two H₂O in an oxide). Restraints kept it within 21 Å, the anions apart, and each hydrogen on an anion near its face. That potential, with D3's dispersion, laid the sheet on the film and set the stack's height. Then r²SCAN+rVV10 relaxed its atoms for up to about eight steps at Γ, and r²SCAN at one other k-point lined up the sheet and the film's middle by the potentials at their atoms. The insulator's edges are medians over 6 cells of the glass alone, which PET-MAD quenched and r²SCAN relaxed. They are from PBE0 with 1/ε∞ of exact exchange, in one snapshot of PET-MAD's zero-point and 300 K vibrations. The sheet is cut from the 2H crystal, as r²SCAN+rVV10 relaxes that. Its edges are the free sheet's in HSE06, each moved as spin–orbit coupling moves r²SCAN's. The code is our DFT code, but for the crystal, the spin–orbit shifts and the glass's ε∞, which are VASP's.", "check_against_measurements": {"summary": "This method failed its check, against 20 barriers for holes by photoemission on MoS₂ and WS₂ of one or more layers. A change of insulator was 1.31 eV off (root mean square), where 0.5 was allowed and predicting no change gives 1.28. The values were 1.0 eV off, and the worst, one each of TiO₂ and ZnO, 2.5 eV. Three changes of channel on silica were 0.95 eV off, against 0.57. Six conduction edges by internal photoemission were from 0.4 eV too low to 1.4 eV too high. These figures are from before hydrogen was tethered to the anions in the melt. The channel's gap, which the barrier for electrons subtracts, is unchecked, as are the density, the permittivity and the bonds.", "properties": {}}, "caveats": ["The barriers rest on the dipoles of the film's faces, which the potential and the assumed amount of hydrogen set, and the standard errors leave that out. The potential feels no long-range field, and nothing keeps a film unpolarised. So a stack's barriers are for the film's middle, between faces whose own can differ by 2 eV. An insulator that is grown on a sheet may meet it quite differently, and its screening of the sheet's gap isn't included.", "A stack has a gap if r²SCAN gives it over 0.3 eV at its one k-point. The others are averaged in, and the mean is unsound if they are the majority.", "By our own rule, a cell is partly crystallised if its cations' strongest Bragg peak is over half a perfect crystal's. Glassy ones have 0.15 to 0.4 of it, and some lie between.", "The hybrid's gaps of these glasses can miss those of real films by about 2 eV either way. Silica's is 9.9 eV against a measured 8.9 (Afanas'ev and Stesmans, 2000).", "The quick quench leaves defects in some films, such as molecules of water, or silicon with under four anions."], "this_stack": {"electron_barrier_ev": 1.479, "hole_barrier_ev": 3.337, "r2scan_gap_at_one_k_point_ev": 1.524}, "mean_of_all_stacks": {"electron_barrier_ev": 1.745, "hole_barrier_ev": 3.071, "percent_with_a_gap": 100.0}, "partly_crystallised": false, "strongest_bragg_peak_of_the_cations": 0.221, "closest_pair_across_without_hydrogen": {"atoms": "Te–O", "angstrom": 3.08}, "hydrogens_on_no_anion": 0, "oxygens_with_two_or_more_hydrogens": 0, "quench_ps": 13.8, "structure_from_learned_potential": {"lattice_angstrom": [[12.271, 0.0, 0.0], [-6.135, 10.627, 0.0], [0.0, 0.0, 24.664]], "sites_fractional": [["Mo", 0.1445, 0.6407, 0.0677], ["Te", 0.8093, 0.3043, 0.9965], ["Te", 0.8101, 0.3084, 0.142], ["Mo", 0.3106, 0.9729, 0.0685], ["Te", 0.9764, 0.6384, 0.9946], ["Te", 0.9761, 0.6393, 0.139], ["Mo", 0.143, 0.1408, 0.0693], ["Te", 0.8082, 0.8075, 0.9956], ["Te", 0.8091, 0.8037, 0.1407], ["Mo", 0.3091, 0.4727, 0.0687], ["Te", 0.9767, 0.1399, 0.9969], ["Te", 0.9777, 0.1406, 0.1436], ["Mo", 0.4752, 0.8066, 0.0694], ["Te", 0.1425, 0.4718, 0.9957], ["Te", 0.1442, 0.4752, 0.1417], ["Mo", 0.4761, 0.3065, 0.0692], ["Te", 0.1443, 0.9746, 0.9958], ["Te", 0.1392, 0.9688, 0.1395], ["Mo", 0.642, 0.6393, 0.0683], ["Te", 0.3097, 0.3057, 0.9962], ["Te", 0.3098, 0.3067, 0.1422], ["Mo", 0.8121, 0.9741, 0.0706], ["Te", 0.4752, 0.6403, 0.996], ["Te", 0.4755, 0.6396, 0.1411], ["Mo", 0.6429, 0.1402, 0.0704], ["Te", 0.3116, 0.8078, 0.9953], ["Te", 0.3086, 0.8061, 0.1419], ["Mo", 0.8087, 0.4725, 0.0678], ["Te", 0.478, 0.14, 0.9965], ["Te", 0.475, 0.1398, 0.1424], ["Mo", 0.9743, 0.8044, 0.0667], ["Te", 0.6413, 0.472, 0.9955], ["Te", 0.6435, 0.4739, 0.1415], ["Mo", 0.9769, 0.3064, 0.0698], ["Te", 0.646, 0.974, 0.9992], ["Te", 0.6428, 0.9723, 0.143], ["Hf", 0.2986, 0.2862, 0.5876], ["Lu", 0.858, 0.2637, 0.4263], ["Hf", 0.6068, 0.9211, 0.3749], ["O", 0.2272, 0.6773, 0.3913], ["Hf", 0.6688, 0.6685, 0.421], ["Hf", 0.1037, 0.8535, 0.2843], ["Hf", 0.291, 0.5976, 0.5906], ["O", 0.1098, 0.4674, 0.3083], ["O", 0.8281, 0.1485, 0.5199], ["O", 0.107, 0.5552, 0.6051], ["O", 0.4868, 0.6623, 0.573], ["O", 0.2306, 0.0479, 0.2566], ["Hf", 0.6593, 0.0548, 0.5555], ["Hf", 0.2637, 0.7313, 0.7245], ["Lu", 0.824, 0.5334, 0.5133], ["O", 0.5687, 0.1491, 0.508], ["O", 0.3812, 0.1337, 0.3619], ["O", 0.2623, 0.5572, 0.7402], ["O", 0.2754, 0.8765, 0.2957], ["Hf", 0.3351, 0.8702, 0.3658], ["O", 0.6758, 0.2856, 0.4054], ["Hf", 0.8343, 0.0057, 0.4626], ["O", 0.663, 0.6648, 0.5107], ["O", 0.0787, 0.6596, 0.2691], ["O", 0.3555, 0.6924, 0.6597], ["O", 0.5629, 0.6751, 0.3547], ["O", 0.7519, 0.7082, 0.6074], ["O", 0.3568, 0.9015, 0.6841], ["O", 0.0168, 0.3698, 0.8164], ["O", 0.4393, 0.7949, 0.3365], ["O", 0.0352, 0.442, 0.4059], ["Hf", 0.773, 0.7316, 0.2784], ["Hf", 0.3134, 0.9588, 0.6128], ["O", 0.5614, 0.5607, 0.6602], ["O", 0.9236, 0.4257, 0.5058], ["Hf", 0.5651, 0.5469, 0.5763], ["O", 0.5978, 0.0617, 0.7263], ["O", 0.3344, 0.9644, 0.4447], ["O", 0.9051, 0.9924, 0.3887], ["O", 0.9523, 0.2327, 0.6126], ["Hf", 0.0787, 0.7054, 0.5741], ["O", 0.8063, 0.7399, 0.3591], ["O", 0.0637, 0.9753, 0.3273], ["O", 0.8778, 0.4895, 0.3494], ["O", 0.2767, 0.7775, 0.5815], ["Hf", 0.5513, 0.2459, 0.5691], ["Hf", 0.7291, 0.204, 0.6729], ["O", 0.6623, 0.8358, 0.4326], ["O", 0.6832, 0.0311, 0.6331], ["O", 0.4418, 0.8092, 0.4391], ["O", 0.1119, 0.3974, 0.5404], ["O", 0.8394, 0.9307, 0.6831], ["Hf", 0.4447, 0.0962, 0.7139], ["Hf", 0.7419, 0.7204, 0.6862], ["O", 0.0734, 0.6094, 0.7244], ["O", 0.1143, 0.8245, 0.6362], ["O", 0.0672, 0.7711, 0.362], ["O", 0.4757, 0.6015, 0.4493], ["O", 0.5267, 0.9811, 0.8848], ["O", 0.1196, 0.6725, 0.495], ["Hf", 0.1008, 0.9111, 0.7055], ["O", 0.2718, 0.0478, 0.6713], ["O", 0.1216, 0.1747, 0.6133], ["O", 0.2431, 0.4583, 0.4325], ["Hf", 0.243, 0.2498, 0.7519], ["O", 0.9397, 0.2233, 0.3541], ["O", 0.221, 0.915, 0.5362], ["O", 0.9316, 0.7494, 0.2509], ["O", 0.7322, 0.2602, 0.5919], ["O", 0.4094, 0.0361, 0.7883], ["O", 0.7255, 0.0659, 0.4247], ["O", 0.1152, 0.2111, 0.3041], ["O", 0.2058, 0.2559, 0.8268], ["O", 0.25, 0.2698, 0.3909], ["O", 0.4743, 0.3421, 0.6242], ["O", 0.5329, 0.4559, 0.3968], ["Hf", 0.514, 0.9553, 0.806], ["Hf", 0.6923, 0.9521, 0.7122], ["O", 0.6156, 0.2772, 0.6976], ["O", 0.094, 0.069, 0.7243], ["O", 0.7683, 0.5671, 0.4363], ["O", 0.3999, 0.4293, 0.736], ["Hf", 0.0587, 0.5879, 0.3468], ["O", 0.1795, 0.8563, 0.7617], ["Hf", 0.4154, 0.5837, 0.6972], ["Hf", 0.9803, 0.8693, 0.3955], ["Hf", 0.1262, 0.5104, 0.4768], ["O", 0.9231, 0.7612, 0.7046], ["Hf", 0.9438, 0.3889, 0.5884], ["O", 0.5969, 0.7527, 0.7101], ["O", 0.7049, 0.9047, 0.5313], ["Hf", 0.3768, 0.3871, 0.447], ["O", 0.6726, 0.5175, 0.3072], ["Hf", 0.8377, 0.8156, 0.5404], ["O", 0.4001, 0.2317, 0.7384], ["O", 0.1171, 0.2873, 0.7148], ["Hf", 0.2693, 0.1802, 0.3212], ["O", 0.3282, 0.4932, 0.333], ["Hf", 0.3134, 0.8204, 0.4979], ["O", 0.2044, 0.2155, 0.5139], ["O", 0.8389, 0.9142, 0.268], ["O", 0.9939, 0.1997, 0.4561], ["O", 0.3966, 0.3277, 0.2839], ["O", 0.3767, 0.79, 0.7867], ["Hf", 0.2508, 0.0731, 0.4919], ["Hf", 0.4978, 0.1462, 0.4212], ["Hf", 0.5399, 0.3971, 0.7011], ["O", 0.3156, 0.459, 0.628], ["O", 0.5152, 0.0186, 0.3732], ["Lu", 0.9013, 0.5668, 0.687], ["O", 0.4092, 0.2297, 0.4626], ["Hf", 0.383, 0.635, 0.3855], ["O", 0.8489, 0.8247, 0.4587], ["O", 0.9414, 0.7318, 0.5363], ["Hf", 0.9868, 0.1314, 0.6751], ["Lu", 0.0626, 0.4252, 0.7394], ["Hf", 0.9339, 0.0671, 0.3167], ["O", 0.8927, 0.3803, 0.6768], ["O", 0.5012, 0.0975, 0.6218], ["O", 0.3084, 0.6421, 0.5088], ["O", 0.5955, 0.6357, 0.2482], ["O", 0.3479, 0.1463, 0.5677], ["O", 0.8444, 0.1447, 0.712], ["O", 0.491, 0.8997, 0.5339], ["O", 0.9049, 0.5472, 0.5989], ["O", 0.6478, 0.4359, 0.5506], ["Hf", 0.7122, 0.4525, 0.3732], ["Hf", 0.0267, 0.1971, 0.5387], ["Hf", 0.1313, 0.3429, 0.3637], ["O", 0.1063, 0.9831, 0.4466], ["O", 0.6643, 0.938, 0.7896], ["O", 0.7209, 0.543, 0.7154], ["Hf", 0.5331, 0.7622, 0.5022], ["O", 0.7262, 0.0093, 0.3122], ["O", 0.9451, 0.0057, 0.5341], ["O", 0.4131, 0.4207, 0.5308], ["Hf", 0.5008, 0.5087, 0.305], ["H", 0.7095, 0.9556, 0.2807], ["H", 0.1576, 0.4932, 0.2752], ["H", 0.307, 0.0555, 0.2419], ["H", 0.9998, 0.6167, 0.2496], ["H", 0.1469, 0.2836, 0.8367], ["H", 0.5913, 0.9726, 0.9031], ["H", 0.9867, 0.3808, 0.8505], ["H", 0.2578, 0.9223, 0.7798]]}, "structure_after_r2scan": {"lattice_angstrom": [[12.271, 0.0, 0.0], [-6.135, 10.627, 0.0], [0.0, 0.0, 24.664]], "sites_fractional": [["Mo", 0.1059, 0.5751, 0.0721], ["Te", 0.7709, 0.2384, 0.9997], ["Te", 0.7723, 0.2408, 0.1465], ["Mo", 0.2754, 0.9059, 0.0727], ["Te", 0.9376, 0.5718, 0.999], ["Te", 0.9374, 0.571, 0.1448], ["Mo", 0.1059, 0.0748, 0.0734], ["Te", 0.7714, 0.7406, 0.0002], ["Te", 0.7717, 0.7382, 0.1445], ["Mo", 0.2719, 0.4062, 0.0714], ["Te", 0.9394, 0.0735, 0.0004], ["Te", 0.9408, 0.0762, 0.147], ["Mo", 0.437, 0.7371, 0.073], ["Te", 0.1036, 0.406, 0.9995], ["Te", 0.1063, 0.4081, 0.1449], ["Mo", 0.4366, 0.2389, 0.073], ["Te", 0.1065, 0.9066, 0.0008], ["Te", 0.1054, 0.903, 0.144], ["Mo", 0.603, 0.5733, 0.0728], ["Te", 0.2711, 0.2383, 0.9991], ["Te", 0.2718, 0.2426, 0.1457], ["Mo", 0.7754, 0.9082, 0.0742], ["Te", 0.4382, 0.5731, 0.9989], ["Te", 0.4353, 0.5702, 0.1459], ["Mo", 0.6057, 0.0747, 0.0737], ["Te", 0.2737, 0.7404, 0.9991], ["Te", 0.2726, 0.7388, 0.1462], ["Mo", 0.7715, 0.4052, 0.0725], ["Te", 0.4398, 0.0739, 0.9998], ["Te", 0.4389, 0.0738, 0.1462], ["Mo", 0.9371, 0.7368, 0.0723], ["Te", 0.6037, 0.4061, 0.0002], ["Te", 0.6043, 0.4065, 0.1458], ["Mo", 0.9374, 0.2395, 0.073], ["Te", 0.6071, 0.9064, 0.0026], ["Te", 0.6052, 0.9055, 0.1464], ["Hf", 0.3102, 0.3022, 0.5857], ["Lu", 0.8583, 0.2779, 0.4258], ["Hf", 0.6061, 0.9277, 0.3741], ["O", 0.2325, 0.6935, 0.3951], ["Hf", 0.6765, 0.6866, 0.4207], ["Hf", 0.1116, 0.8691, 0.2791], ["Hf", 0.2987, 0.6139, 0.5892], ["O", 0.1181, 0.4795, 0.3117], ["O", 0.8407, 0.1688, 0.5154], ["O", 0.1164, 0.5731, 0.6058], ["O", 0.4952, 0.6799, 0.5727], ["O", 0.233, 0.0649, 0.2536], ["Hf", 0.6704, 0.072, 0.5526], ["Hf", 0.2791, 0.7513, 0.7247], ["Lu", 0.8357, 0.5526, 0.5132], ["O", 0.5812, 0.1677, 0.5055], ["O", 0.3745, 0.1306, 0.3622], ["O", 0.2761, 0.5768, 0.7404], ["O", 0.2848, 0.8944, 0.2908], ["Hf", 0.3357, 0.8898, 0.3624], ["O", 0.6812, 0.3006, 0.4023], ["Hf", 0.8432, 0.0222, 0.4593], ["O", 0.6715, 0.6861, 0.5104], ["O", 0.0889, 0.6733, 0.2694], ["O", 0.3639, 0.7074, 0.6588], ["O", 0.568, 0.6976, 0.3558], ["O", 0.7617, 0.727, 0.6058], ["O", 0.3726, 0.919, 0.6823], ["O", 0.0183, 0.391, 0.8127], ["O", 0.436, 0.8071, 0.3365], ["O", 0.0382, 0.4548, 0.4062], ["Hf", 0.7755, 0.7392, 0.2772], ["Hf", 0.3283, 0.9748, 0.6115], ["O", 0.5731, 0.5775, 0.659], ["O", 0.9301, 0.4412, 0.5053], ["Hf", 0.5754, 0.5662, 0.5753], ["O", 0.6115, 0.0802, 0.7245], ["O", 0.3444, 0.9823, 0.4459], ["O", 0.9163, 0.008, 0.3869], ["O", 0.9601, 0.249, 0.6101], ["Hf", 0.0892, 0.7246, 0.5737], ["O", 0.8131, 0.7522, 0.3591], ["O", 0.0724, 0.9884, 0.3256], ["O", 0.889, 0.5164, 0.3529], ["O", 0.2862, 0.7924, 0.5799], ["Hf", 0.5621, 0.2639, 0.5668], ["Hf", 0.7405, 0.222, 0.671], ["O", 0.673, 0.8534, 0.4326], ["O", 0.6945, 0.0501, 0.6303], ["O", 0.4541, 0.8258, 0.4387], ["O", 0.1215, 0.4169, 0.5399], ["O", 0.8523, 0.949, 0.6802], ["Hf", 0.4571, 0.1138, 0.7132], ["Hf", 0.7541, 0.7379, 0.6844], ["O", 0.0877, 0.6295, 0.7235], ["O", 0.1276, 0.8418, 0.6363], ["O", 0.089, 0.7938, 0.3612], ["O", 0.4822, 0.6168, 0.4496], ["O", 0.5583, 0.0123, 0.8828], ["O", 0.1258, 0.6882, 0.4953], ["Hf", 0.1136, 0.9297, 0.7044], ["O", 0.2849, 0.0633, 0.6698], ["O", 0.1315, 0.1936, 0.6104], ["O", 0.2482, 0.4716, 0.4338], ["Hf", 0.2544, 0.2687, 0.7499], ["O", 0.9374, 0.234, 0.3532], ["O", 0.2308, 0.9317, 0.536], ["O", 0.9355, 0.7551, 0.2535], ["O", 0.7437, 0.2792, 0.5903], ["O", 0.427, 0.0571, 0.7875], ["O", 0.7306, 0.0782, 0.4228], ["O", 0.1173, 0.223, 0.3065], ["O", 0.221, 0.27, 0.8254], ["O", 0.2559, 0.2809, 0.3917], ["O", 0.4844, 0.3583, 0.6234], ["O", 0.5401, 0.4741, 0.3953], ["Hf", 0.5346, 0.9785, 0.8051], ["Hf", 0.7039, 0.9697, 0.7088], ["O", 0.6264, 0.2942, 0.6964], ["O", 0.1075, 0.0882, 0.7212], ["O", 0.7717, 0.5818, 0.4378], ["O", 0.4106, 0.4469, 0.7343], ["Hf", 0.069, 0.6046, 0.3469], ["O", 0.1948, 0.8766, 0.7601], ["Hf", 0.4267, 0.6013, 0.6953], ["Hf", 0.9899, 0.8828, 0.3928], ["Hf", 0.1329, 0.5275, 0.4753], ["O", 0.9356, 0.7799, 0.7029], ["Hf", 0.9544, 0.4071, 0.5876], ["O", 0.6088, 0.7707, 0.707], ["O", 0.7148, 0.9252, 0.53], ["Hf", 0.3829, 0.4024, 0.4464], ["O", 0.6788, 0.5316, 0.3069], ["Hf", 0.8485, 0.8357, 0.5387], ["O", 0.4088, 0.2478, 0.7357], ["O", 0.1288, 0.3062, 0.7129], ["Hf", 0.2697, 0.1887, 0.3215], ["O", 0.3351, 0.5045, 0.3359], ["Hf", 0.3218, 0.8357, 0.4961], ["O", 0.2158, 0.2346, 0.5114], ["O", 0.8425, 0.922, 0.2689], ["O", 0.0096, 0.2242, 0.4516], ["O", 0.4018, 0.3372, 0.2865], ["O", 0.3955, 0.813, 0.7855], ["Hf", 0.2598, 0.0876, 0.4896], ["Hf", 0.5043, 0.1591, 0.4195], ["Hf", 0.5507, 0.4138, 0.6999], ["O", 0.3271, 0.4765, 0.6266], ["O", 0.5195, 0.0308, 0.3722], ["Lu", 0.9147, 0.5864, 0.6867], ["O", 0.4194, 0.2468, 0.4602], ["Hf", 0.3858, 0.6485, 0.3858], ["O", 0.8585, 0.8415, 0.4575], ["O", 0.9517, 0.7518, 0.5362], ["Hf", 0.9988, 0.1499, 0.673], ["Lu", 0.0756, 0.4456, 0.7369], ["Hf", 0.9341, 0.0797, 0.3149], ["O", 0.9049, 0.3987, 0.6759], ["O", 0.5144, 0.1168, 0.6198], ["O", 0.3168, 0.659, 0.5077], ["O", 0.5937, 0.6462, 0.2506], ["O", 0.3602, 0.165, 0.5649], ["O", 0.8561, 0.162, 0.7092], ["O", 0.4993, 0.9181, 0.5331], ["O", 0.9151, 0.5663, 0.5985], ["O", 0.6582, 0.4548, 0.5499], ["Hf", 0.7195, 0.4705, 0.3731], ["Hf", 0.0378, 0.2167, 0.5353], ["Hf", 0.129, 0.3471, 0.368], ["O", 0.1137, 0.9952, 0.4457], ["O", 0.6809, 0.9567, 0.7862], ["O", 0.7328, 0.5602, 0.7133], ["Hf", 0.5423, 0.7791, 0.5018], ["O", 0.7278, 0.0182, 0.3113], ["O", 0.9557, 0.0259, 0.531], ["O", 0.4243, 0.4379, 0.5297], ["Hf", 0.5031, 0.5187, 0.3069], ["H", 0.7098, 0.9653, 0.2793], ["H", 0.1665, 0.5002, 0.2787], ["H", 0.3093, 0.0779, 0.2361], ["H", 0.0121, 0.6273, 0.2484], ["H", 0.1598, 0.2878, 0.8413], ["H", 0.6192, 0.0037, 0.9041], ["H", 0.008, 0.4133, 0.8486], ["H", 0.2698, 0.9409, 0.7803]]}, "definitions": "The barrier for holes is the channel's valence edge less the insulator's, and that for electrons is the insulator's conduction edge less the channel's. By our own rule, the glass's valence edge passes over one filled level for every 20 anions, which in oxides usually puts it 0.2 to 0.7 eV under the highest, and with nitrogen can put it further. Its conduction edge passes over up to as many empty levels that are spread over fewer than ten atoms.", "run_times": ["r²SCAN and HSE06 on the channel in our DFT code, 2 runs (3 to 12 atoms): 17 to 235 s each on 16 vCPUs (AMD EPYC, Intel Xeon).", "melt, quench and vibrations of the glass with PET-MAD, 6 runs (106 atoms): 2,102 to 2,278 s each on 4 vCPUs (AMD EPYC).", "r²SCAN relaxation of the glass in our DFT code, 6 runs (106 atoms): 373 to 878 s each on 16 vCPUs (AMD EPYC, Intel Xeon).", "levels of the glass in our DFT code, once with HSE06 and twice with dielectric-dependent PBE0, 6 runs (106 atoms): 499 to 894 s each on 16 vCPUs (AMD EPYC, Intel Xeon).", "melt and quench of the film with PET-MAD, 16 runs (145 atoms): 1,358 to 2,782 s each on 4 vCPUs (AMD EPYC, Intel Xeon).", "relaxation of the sheet on the film with PET-MAD and D3, 16 runs (181 atoms): 408 to 820 s each on 4 vCPUs (AMD EPYC, Intel Xeon).", "r²SCAN+rVV10 relaxation of the stack in our DFT code, 16 runs (181 atoms): 124 to 483 s each on 16 vCPUs (AMD EPYC, Intel Xeon)."]}